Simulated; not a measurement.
{"formula": "CaLaIn2", "space_group": "P4/mmm", "property": "Bader charges", "method": {"name": "r²SCAN, with Bader's analysis of the density", "program": "our DFT code", "known_error": "In our tests on over 100 crystals, our DFT code's and VASP's mean charges of an element differed by 0.01 e in the median, and by about 0.3 e at most, in perchlorates, where our DFT code's match a calculation with all the electrons."}, "notes": ["A Bader charge is not an oxidation state: in a salt it's usually smaller, and in an alloy it also counts how the atoms share the space.", "Our own script averages the atoms' charges, and gives any maximum of the density on a bond between two like atoms of a non-metal or metalloid to those atoms.", "Electrons between the atoms, as in an electride, count as an atom's unless the density has a maximum there."], "values": {"mean_charges_e": {"Ca": 1.31, "La": 1.18, "In": -1.24}, "mean_basin_volumes_Å3": {"Ca": 15.4, "La": 26.6, "In": 38.2}}, "structure": {"cell": {"a": 3.862, "c": 7.937}, "sites": [["Ca", "1a", 0, 0, 0], ["La", "1b", 0, 0, 0.5], ["In", "2h", 0.5, 0.5, 0.2359]], "relaxed_in": "r²SCAN", "starting_structure": "a calculated one from the Alexandria database"}, "ground_state": {"method": "r²SCAN", "program": "our DFT code", "energy_above_hull_meV_per_atom": 13, "magnetic_order": "none"}, "notes_on_the_results": {"notes": ["The remaining notes are on the crystal's structure and ground state.", "The crystal's relaxation began in space group Pmmm with 4 atoms in the primitive cell, and ended within 0.03 Å of the higher symmetry of space group P4/mmm.", "Another structure of this formula, one built by analogy with a form of CaCeIn₂, in space group Fm-3m, lies 6 meV per atom below the crystal."]}, "run_times": {"this_property": ["Our DFT code, r²SCAN single point with Bader charges (4 atoms, 1,728 k-points): 17 s on 4 vCPUs (AMD EPYC)."]}}